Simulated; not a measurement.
{"formula": "AgMn3Cr8S16", "space_group": "R3m", "property": "surface energy and work function", "of": {"face": "(0 0 0 1)", "terminations": ["Cr, with Ag at 0.68 Å beneath it as cut", "Mn, with 3 S at 0.80 Å and S at 1.01 Å beneath it as cut"]}, "method": {"name": "r²SCAN on a slab", "program": "dft", "known_error": "In our r²SCAN tests on four faces of Fe and Ni, work functions were 0.25 to 1.0 eV too low, and Fe's mean surface energy matched measurement; other magnets' are untested."}, "notes": ["The slab was started in the crystal's magnetic order, and no other was tried at the face.", "The surface stress is rough: in our test on one face of a metal, it went from 0.8 to 1.9 N/m with the mesh and the thickness.", "The moments are sizes, for each element's outermost atoms, however deep those lie. Each is within a sphere whose radius is about 0.4 of its atom's shortest bond, so a change in that bond at the face changes the value by that alone.", "The cut breaks 6.8 Cr–S (2.45 Å), 2.3 Ag–S (2.45 Å) and 2.3 Mn–S (2.38 Å) bonds per nm², for the two new faces together.", "The slab's two sides differ, so its energy and stress are their means, and any pair of numbers is in the order of the terminations.", "The slab is bare and stoichiometric. A learned potential (PET-OMat) chose its cut and starting positions, from which r²SCAN relaxed it, with its middle held. A reconstruction may have been missed, and no other thickness was tried.", "The remaining notes are on the crystal's structure and ground state.", "Without a U, r²SCAN can turn an insulating sulfide or selenide with moments into a metal, as r²SCAN did GaV₄S₈ in our tests, though most such metals had no gap in HSE06 either.", "r²SCAN can give a metal moments that are too large, or that the real one lacks, and can choose the wrong order."], "caution": "Some of these results are doubtful; see the notes after them.", "structure": {"cell": {"a": 7.162, "c": 35.079}, "sites": [["Ag", "3a", 0, 0, 0.0001], ["Mn", "3a", 0, 0, 0.1252], ["Mn", "3a", 0, 0, 0.5006], ["Mn", "3a", 0, 0, 0.6257], ["Cr", "3a", 0, 0, 0.3141], ["Cr", "3a", 0, 0, 0.8126], ["Cr", "9b", 0.1651, 0.8349, 0.3961], ["Cr", "9b", 0.1661, 0.8339, 0.8961], ["S", "3a", 0, 0, 0.1931], ["S", "3a", 0, 0, 0.4332], ["S", "3a", 0, 0, 0.6935], ["S", "3a", 0, 0, 0.9302], ["S", "9b", 0.1522, 0.8478, 0.2695], ["S", "9b", 0.1524, 0.8476, 0.7695], ["S", "9b", 0.181, 0.819, 0.5227], ["S", "9b", 0.1853, 0.8147, 0.0241]], "relaxed_in": "r²SCAN", "starting_structure": "a guess, made by putting other elements into another crystal's structure, and relaxing or resizing it with learned potentials", "slab": {"atoms": 28, "thickness_A": 11.7, "surface_cell": {"a": 7.16, "b": 7.16, "gamma": 120.0}}}, "values": {"mean_surface_energy_J_per_m2": 0.91, "work_function_eV": [3.38, 6.3], "mean_tensile_surface_stress_averaged_over_directions_N_per_m": 0.0, "outer_atoms_move_out_from_slab_middle_A": [{"Cr": -0.34}, {"Mn": -1.09}], "moment_within_spheres_of_topmost_atoms_μB": [{"Cr": 2.93, "Mn": 4.12}, {"Cr": 2.82, "Mn": 3.79}], "their_moment_within_spheres_in_the_crystal_μB": [{"Cr": 2.81, "Mn": 4.1}, {"Cr": 2.85, "Mn": 4.11}]}, "ground_state": {"method": "r²SCAN", "program": "dft", "energy_above_hull_meV_per_atom": 0, "magnetic_order": "ferromagnetic"}, "notes_on_the_results": {"notes": ["Relaxing moves Mn atoms by up to 1.1 Å, so the values are of a face that has rearranged, and may no longer end as it was cut.", "Another cut of this face gives 0.95 J/m², as the mean of its two sides.", "The remaining notes are on the crystal's structure and ground state.", "The Mn ions lie on a symmetry axis and, by a rough count from the net moment, may have their d level partly filled, and no run started from a Jahn–Teller distortion that alternates from ion to ion. So r²SCAN could have missed a gap that needs such a distortion, or an order of the orbitals or charges.", "The ground state's Fermi level lies about 0.2 eV below a gap of about 1.1 eV, with 1 hole between them for every 28 atoms."]}, "run_times": {"this_property": ["The learned potential PET-OMat, first guess at the structure, which DFT may not use (28 atoms): 8 s on 4 vCPUs (Intel Xeon).", "The learned potential PET-OMat, screening and relaxations of candidate slabs, 4 runs: from 75 s (at most 96 atoms, 1 face) to 5.5 min (at most 96 atoms, 9 faces) on 16 vCPUs (AMD EPYC), summing to 14 min.", "r²SCAN relaxation in a fixed cell, 7 runs (spin-polarised, cell with vacuum): from 78 s (28 atoms, 36 k-points, 5 steps) to 10 min (84 atoms, 18 k-points, 10 steps) on 16 vCPUs, summing to 34 min.", "r²SCAN single point, 11 runs (spin-polarised): from 24 s (28 atoms, 64 k-points, cell with vacuum) to 13 min (56 atoms, 40 k-points, cell with vacuum) on 16 vCPUs, summing to 56 min.", "r²SCAN single point (56 atoms, 240 k-points, spin-polarised): 3.9 min on 32 vCPUs (AMD EPYC).", "r²SCAN single point with band energies (56 atoms, 40 k-points, bands at 17 k-points, spin-polarised, cell with vacuum): 8.6 min on 16 vCPUs (Intel Xeon).", "Together these used 32 vCPU-hours.", "These runs were for 7 cuts of its faces together."]}}